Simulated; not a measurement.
{"formula": "RhAl2", "space_group": "Fd-3m", "property": "electric field gradients and quadrupole couplings", "method": {"name": "r²SCAN", "program": "dft", "known_error": "In our tests on 74 crystals, 83 quadrupole couplings of various elements lay typically 10% from the measured ones, and within 25% four times in five, though small ones can be far off."}, "notes": ["The gradients are for atoms at rest. Vzz is the tensor's principal value of largest size. A coupling is the size of eQVzz/h, for the isotope's tabulated quadrupole moment Q (Stone, IAEA, INDC(NDS)-0833, 2021). A site's number counts its element's sites in the structure's order."], "caution": "Some of these results are doubtful; see the notes after them.", "values": {"sites": {"Rh": {"Vzz_1e21_V_per_m2": -1.94, "asymmetry": 0.0}, "Al1": {"Vzz_1e21_V_per_m2": -2.63, "asymmetry": 0.0, "Vzz_axis": "along ⟨111⟩", "isotope": "27Al", "quadrupole_coupling_size_MHz": 9.31, "highest_NQR_line_MHz": 2.79}, "Al2": {"Vzz_1e21_V_per_m2": -3.57, "asymmetry": 0.33, "Vzz_axis": "along ⟨110⟩", "isotope": "27Al", "quadrupole_coupling_size_MHz": 12.7, "highest_NQR_line_MHz": 3.72}}}, "structure": {"origin_choice": 2, "cell": {"a": 11.261}, "sites": [["Rh", "32e", 0.2229, 0.2229, 0.2229], ["Al", "16c", 0, 0, 0], ["Al", "48f", 0.4232, 0.125, 0.125]], "relaxed_in": "r²SCAN", "starting_structure": "a calculated one from the Alexandria database"}, "ground_state": {"method": "r²SCAN", "program": "dft", "energy_above_hull_meV_per_atom": 33, "magnetic_order": "none"}, "notes_on_the_results": {"notes": ["By Löwdin's projections, Al1's p orbital along the axis of Vzz holds 0.85 electrons, and the two across it 0.67 each on average; Al2's p orbital along the axis of Vzz holds 0.79 electrons, and the two across it 0.66 each on average. These counts move charge from anions to cations, so they compare only between sites with like neighbours, and to about 0.03 electron. In our tests an imbalance of under 0.2 electron followed the gradient poorly.", "At Rh, a coarser mesh of k-points may change the gradient by up to a quarter, or by 0.04 × 10²¹ V/m² where it is small."]}, "run_times": {"this_property": ["r²SCAN single point with electric field gradients, 2 runs (24 atoms): 6 s (7×7×7 k-mesh) and 7 s (8×8×8 k-mesh) on 16 vCPUs (AMD EPYC).", "r²SCAN single point (24 atoms, 7×7×7 k-mesh): 9 s on 16 vCPUs (AMD EPYC).", "Together these used 5.9 vCPU-minutes."]}}